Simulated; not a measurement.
{"formula": "YHfCo2Zn", "space_group": "Imm2", "property": "altermagnetism and spin splitting", "method": {"name": "r²SCAN", "program": "dft", "known_error": "Its classing of a given order agreed with a second analysis for all 137 antiferromagnets in our tests, so it is as sure as the calculated order and structure."}, "notes": ["The values leave out spin–orbit coupling.", "The remaining notes are on the crystal's structure and ground state.", "r²SCAN puts the magnetic metals Cr, Fe and Co too low in energy beside many of their compounds, so one that has been made can seem unstable, most of all where that element is among its competing phases.", "r²SCAN can give a metal moments that are too large, or that the real one lacks, and can choose the wrong order."], "values": {"is_altermagnet": false, "largest_spin_moment_within_a_sphere_μB": 0.94}, "structure": {"cell": {"a": 4.126, "b": 5.275, "c": 7.694}, "sites": [["Y", "2a", 0, 0, 0], ["Hf", "2a", 0, 0, 0.42], ["Co", "4d", 0, 0.2873, 0.7109], ["Zn", "2b", 0, 0.5, 0.2036]], "relaxed_in": "r²SCAN", "starting_structure": "a calculated one from the Open Quantum Materials Database"}, "ground_state": {"method": "r²SCAN", "program": "dft", "energy_above_hull_meV_per_atom": 158, "magnetic_order": "antiferromagnetic"}, "notes_on_the_results": {"notes": ["In the calculated order, spins are parallel out to 4.13 Å, and opposed in all of the Co–Co pairs at 4.38 Å and in none at 4.70 Å. The real crystal's pattern can be another.", "It isn't an altermagnet, since a translation takes one spin's atoms to the other's, which makes the two spins' bands the same at every k-point. None of the orders that were searched is one."]}}